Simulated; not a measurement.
{"formula": "LaMnCoGe2", "space_group": "I-4m2", "property": "surface energy and work function", "of": {"face": "(1 0 1)", "terminations": ["Mn, with Ge at 0.48 Å beneath it as cut", "La, with Co at 0.97 Å beneath it as cut"]}, "method": {"name": "r²SCAN on a slab", "program": "dft", "known_error": "In our r²SCAN tests on four faces of Fe and Ni, work functions were 0.25 to 1.0 eV too low, and Fe's mean surface energy matched measurement; other magnets' are untested."}, "notes": ["The surface stress is rough: in our test on one face of a metal, it went from 0.8 to 1.9 N/m with the mesh and the thickness.", "The moments are sizes, for each element's outermost atoms, however deep those lie. Each is within a sphere whose radius is about 0.4 of its atom's shortest bond, so a change in that bond at the face changes the value by that alone.", "The cut breaks 16.8 La–Ge (3.23 Å), 12.6 La–Mn (3.37 Å), 8.4 Mn–Co (2.95 Å), 4.2 Co–Ge (2.47 Å), 4.2 La–Co (3.37 Å) and 4.2 Mn–Ge (2.47 Å) bonds per nm², for the two new faces together.", "The slab's two sides differ, so its energy and stress are their means, and any pair of numbers is in the order of the terminations.", "The slab is bare and stoichiometric. A learned potential (PET-OMat) chose its cut and starting positions, from which r²SCAN relaxed it, with its middle held. A reconstruction may have been missed, and no other thickness was tried.", "The remaining notes are on the crystal's structure and ground state.", "r²SCAN puts the magnetic metals Cr, Fe and Co too low in energy beside many of their compounds, so one that has been made can seem unstable, most of all where that element is among its competing phases.", "r²SCAN can give a metal moments that are too large, or that the real one lacks, and can choose the wrong order."], "caution": "Some of these results are doubtful; see the notes after them.", "structure": {"cell": {"a": 4.168, "c": 10.612}, "sites": [["La", "2a", 0, 0, 0], ["Mn", "2c", 0, 0.5, 0.25], ["Co", "2d", 0, 0.5, 0.75], ["Ge", "4e", 0, 0, 0.3745]], "relaxed_in": "r²SCAN", "starting_structure": "a calculated one from the Open Quantum Materials Database", "slab": {"atoms": 30, "thickness_A": 11.6, "surface_cell": {"a": 4.17, "b": 11.4, "gamma": 90.0}}}, "values": {"mean_surface_energy_J_per_m2": 1.45, "work_function_eV": [4.11, 2.04], "mean_tensile_surface_stress_averaged_over_directions_N_per_m": 0.6, "outer_atoms_move_out_from_slab_middle_A": [{"Mn": -0.13}, {"La": -0.25}], "moment_within_spheres_of_topmost_atoms_μB": [{"Mn": 3.87, "Co": 1.54}, {"Mn": 3.49, "Co": 1.37}], "their_moment_within_spheres_in_the_crystal_μB": [{"Mn": 3.54, "Co": 1.47}, {"Mn": 3.54, "Co": 1.47}]}, "ground_state": {"method": "r²SCAN", "program": "dft", "energy_above_hull_meV_per_atom": 15, "magnetic_order": "antiferromagnetic"}, "notes_on_the_results": {"notes": ["The slab was started in the crystal's magnetic order, and no other was tried, but the spins of some Co atoms near a face turned over.", "Another cut of this face gives 1.4 J/m², as the mean of its two sides."]}, "run_times": {"this_property": ["The learned potential PET-OMat, first guess at the structure, which DFT may not use (10 atoms): 10 s on 4 vCPUs (AMD EPYC).", "The learned potential PET-OMat, screening and relaxations of candidate slabs, 3 runs (at most 96 atoms): from 30 s (1 face) to 2.9 min (13 faces) on 16 vCPUs, summing to 4.4 min.", "r²SCAN relaxation in a fixed cell, 5 runs (spin-polarised, cell with vacuum): from 29 s (10 atoms, 81 k-points, 4 steps) to 5.7 min (30 atoms, 36 k-points, 5 steps) on 16 vCPUs, summing to 15 min.", "r²SCAN relaxation in a fixed cell (80 atoms, 15 k-points, spin-polarised, cell with vacuum, 6 steps): 31 min on 32 vCPUs (Intel Xeon).", "r²SCAN single point, 10 runs (spin-polarised): from 28 s (10 atoms, 169 k-points, cell with vacuum) to 8.4 min (40 atoms, 52 k-points, cell with vacuum) on 16 vCPUs, summing to 23 min.", "r²SCAN single point (80 atoms, 28 k-points, spin-polarised, cell with vacuum): 26 min on 32 vCPUs (Intel Xeon).", "Together these used 42 vCPU-hours.", "These runs were for 6 cuts of its faces together."]}}